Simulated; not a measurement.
{"formula": "Ba2CaMoO6", "space_group": "Fm-3m", "property": "surface energy and band edges", "of": {"face": "(1 1 0)", "termination": "2 O, with Ba2CaMoO2 at 1.36 Å beneath it as cut"}, "method": {"name": "r²SCAN on a slab, with HSE06 for the band edges that are marked so", "program": "dft", "known_error": "In our tests on ten faces, ionisation energies were on average 0.4 eV off in HSE06 and 0.8 in r²SCAN, and up to 1.1 and 1.7 too low (MgO), and seven faces' affinities 0.3 and 0.4 eV off on average, and up to 0.9 and 1.2; the surface energy is untested."}, "notes": ["The band edges are the crystal's own, and leave out the face's states in the gap.", "The cut breaks 24.1 Ba–O (2.97 Å) and 8.0 Ca–O (2.28 Å) bonds per nm², for the two new faces together.", "The slab is bare and stoichiometric. A learned potential (PET-OMat) chose its cut and starting positions, from which r²SCAN relaxed it, with its middle held. A reconstruction may have been missed.", "The remaining notes are on the crystal's structure and ground state.", "The gap in r²SCAN is typically 20 to 30% too narrow, by our tests."], "caution": "Some of these results are doubtful; see the notes after them.", "structure": {"cell": {"a": 8.391}, "sites": [["Ba", "8c", 0.25, 0.25, 0.25], ["Ca", "4a", 0, 0, 0], ["Mo", "4b", 0.5, 0.5, 0.5], ["O", "24e", 0.2712, 0, 0]], "relaxed_in": "r²SCAN", "starting_structure": "a measured one from the Crystallography Open Database", "slab": {"atoms": 60, "thickness_A": 17.8, "surface_cell": {"a": 5.93, "b": 8.39, "gamma": 90.0}}}, "values": {"surface_energy_J_per_m2": 1.04, "ionisation_energy_eV": 5.63, "electron_affinity_eV": 3.12, "ionisation_energy_hse06_eV": 6.31, "electron_affinity_hse06_eV": 2.85, "gap_at_face_eV": 2.13, "filled_surface_states_above_valence_top_eV": 0.37, "tensile_surface_stress_averaged_over_directions_N_per_m": 0.2, "outer_atoms_move_out_from_slab_middle_A": {"O": -0.14}}, "ground_state": {"method": "r²SCAN", "program": "dft", "energy_above_hull_meV_per_atom": 0, "magnetic_order": "none"}, "notes_on_the_results": {"notes": ["The surface stress isn't converged with thickness: a thinner slab gives -0.1 N/m."]}, "run_times": {"this_property": ["The learned potential PET-OMat, first guess at the structure, which DFT may not use (10 atoms): 11 s on 4 vCPUs (AMD EPYC).", "The learned potential PET-OMat, screening and relaxations of candidate slabs, 3 runs (at most 128 atoms): from 87 s (1 face) to 5.9 min (7 faces) on 16 vCPUs, summing to 9.5 min.", "r²SCAN single point, 6 runs (cell with vacuum): from 18 s (50 atoms, 16 k-points) to 2.6 min (100 atoms, 8 k-points) on 16 vCPUs, summing to 4.5 min.", "r²SCAN single point, 7 runs: from 10 s (10 atoms, 96 k-points) to 44 s (40 atoms, 12 k-points, cell with vacuum) on 4 vCPUs (AMD EPYC), summing to 2.8 min.", "r²SCAN relaxation in a fixed cell, 6 runs (cell with vacuum): from 13 s (50 atoms, 9 k-points, 5 steps) to 96 s (100 atoms, 6 k-points, 10 steps) on 16 vCPUs (AMD EPYC), summing to 3.7 min.", "r²SCAN single point with band energies, 3 runs (cell with vacuum): from 37 s (50 atoms, 16 k-points, bands at 17 k-points) to 1.8 min (100 atoms, 8 k-points, bands at 18 k-points) on 16 vCPUs (AMD EPYC), summing to 3.4 min.", "r²SCAN single point with band energies (10 atoms, 4×4×4 k-mesh, bands at 1 k-point): 6 s on 4 vCPUs (AMD EPYC).", "HSE06 single point (10 atoms, 4×4×4 k-mesh): 5 s on 16 vCPUs (AMD EPYC).", "HSE06 single point, 3 runs (cell with vacuum): from 2.3 min (30 atoms, 9 k-points) to 20 min (60 atoms, 6 k-points) on 16 vCPUs (AMD EPYC), summing to 29 min.", "Together these used 14 vCPU-hours.", "These runs were for 3 cuts of its faces together."]}}